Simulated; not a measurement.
{"formula": "Ti3Ir2Au", "space_group": "P4/mmm", "property": "electric field gradients and quadrupole couplings", "method": {"name": "r²SCAN", "program": "dft", "known_error": "These runs use the DFT code's usual PAW data, as the ground state did."}, "notes": ["The gradients are for atoms at rest. Vzz is the tensor's principal value of largest size. A coupling is the size of eQVzz/h, for the isotope's tabulated quadrupole moment Q (Stone, IAEA, INDC(NDS)-0833, 2021). A site's number counts its element's sites in the structure's order.", "Spin–orbit coupling is left out, which can move the gradients at and beside Ir and Au. In our tests it moved some heavy elements' by next to nothing, and Bi's in Bi₂Se₃ by over half.", "The gradients are those of the magnetic state, whose order, uneven filling of the orbitals or slight distortion can give a site a gradient or an asymmetry that the structure's symmetry forbids. Where it makes a site's atoms differ, the largest is given. An NQR line leaves out the hyperfine field of that order, which would split it.", "The remaining notes are on the crystal's structure and ground state.", "r²SCAN can give a metal moments that are too large, or that the real one lacks, and can choose the wrong order."], "caution": "Some of these results are doubtful; see the notes after them.", "structure": {"cell": {"a": 2.935, "c": 10.865}, "sites": [["Ti", "1a", 0, 0, 0], ["Ti", "2g", 0, 0, 0.316], ["Ir", "2h", 0.5, 0.5, 0.1515], ["Au", "1d", 0.5, 0.5, 0.5]], "relaxed_in": "r²SCAN", "starting_structure": "a calculated one from the Alexandria database"}, "values": {"sites": {"Ti1": {"Vzz_1e21_V_per_m2": 0.86, "asymmetry": 0.0, "isotope": "49Ti", "quadrupole_coupling_size_MHz": 5.13, "highest_NQR_line_MHz": 1.1}, "Ti2": {"Vzz_1e21_V_per_m2": 1.47, "asymmetry": 0.0, "isotope": "49Ti", "quadrupole_coupling_size_MHz": 8.76, "highest_NQR_line_MHz": 1.88}, "Ir": {"Vzz_1e21_V_per_m2": 4.92, "asymmetry": 0.0, "isotope": "191Ir", "quadrupole_coupling_size_MHz": 97.2, "highest_NQR_line_MHz": 48.6}, "Au": {"Vzz_1e21_V_per_m2": -3.63, "asymmetry": 0.0, "Vzz_axis": "along c", "isotope": "197Au", "quadrupole_coupling_size_MHz": 47.9, "highest_NQR_line_MHz": 24.0}}}, "ground_state": {"method": "r²SCAN", "program": "dft", "energy_above_hull_meV_per_atom": 24, "magnetic_order": "ferromagnetic"}, "notes_on_the_results": {"notes": ["By Löwdin's projections in the DFT code, Au's d orbitals hold 9.60 electrons, and dxy + dx²−y² − (dxz + dyz)/2 − dz² is +0.04, with z along the axis of Vzz. These counts move charge from anions to cations, so they compare only between sites with like neighbours, and to about 0.03 electron. A positive imbalance makes Vzz more positive, but uneven p orbitals, which aren't counted, often outweigh it.", "The gradient at Au is less sure than the known error says. Those of linear gold(I) were 11 to 38% too small, and those of square-planar gold(III) up to 1.9 mm/s off, most of all where the measured one is near zero.", "The gradient at Ir is less sure than the known error says.", "At Ti1, Ti2 and Ir, a coarser mesh of k-points may change the gradient by up to a quarter, or by 0.04 × 10²¹ V/m² where it is small."]}, "run_times": {"this_property": ["r²SCAN single point with electric field gradients (6 atoms, 4,232 k-points, spin-polarised): 87 s on 4 vCPUs (Intel Xeon).", "r²SCAN single point with electric field gradients on a coarser k-mesh as a check (6 atoms, 1,936 k-points, spin-polarised): 2.4 min on 4 vCPUs (Intel Xeon).", "r²SCAN single point (6 atoms, 1,152 k-points, spin-polarised): 74 s on 4 vCPUs (AMD EPYC).", "Together these used 20 vCPU-minutes."]}}